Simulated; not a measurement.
{"formula": "Sc2O2Te", "space_group": "I4/mmm", "property": "infrared spectrum", "method": {"name": "r²SCAN, from the harmonic vibrations at Γ and the Born charges", "program": "dft", "known_error": "In our tests of r²SCAN on 200 measured infrared and Raman lines of 41 crystals, half of the frequencies were within 1.6% and nine in ten within 7%, soft ones worst, but no intensity was compared with a measurement."}, "notes": ["By symmetry, the optical modes are A1g + B1g + 2Eg, seen in Raman spectra alone; and 2A2u + 2Eu, seen in infrared spectra alone.", "Only a few kinds of bond are examined in naming a mode's motion, so it may also stretch others.", "The lines are at their harmonic, transverse frequencies. Stability away from Γ wasn't calculated. Intensities are areas, averaged over directions and for a mole of the formula as it's written. A relative one has the largest as 100, and is null where symmetry forbids the line. Brackets give the direction of the field that is absorbed. Only the main shares of the kinetic energy are given.", "The values leave out spin–orbit coupling."], "caution": "The crystal's structure or ground state is in some doubt; see the notes after the results.", "structure": {"cell": {"a": 3.712, "c": 11.776}, "sites": [["Sc", "4e", 0, 0, 0.3325], ["O", "4d", 0, 0.5, 0.25], ["Te", "2a", 0, 0, 0]], "relaxed_in": "r²SCAN", "starting_structure": "a calculated one from the Alexandria database"}, "values": {"infrared_active_lines": 4, "strongest_line_cm-1": 393, "its_intensity_km_per_mol": 3956, "total_intensity_km_per_mol": 6304, "highest_polar_longitudinal_frequency_cm-1": 602, "lines": [{"frequency_cm-1": 51, "symmetry": "Eu (⊥ c)", "relative_intensity": 11, "raman_active": false, "kinetic_energy": "Te 49%, Sc 41%"}, {"frequency_cm-1": 132, "symmetry": "A2u (∥ c)", "relative_intensity": 7, "raman_active": false, "kinetic_energy": "Sc 49%, Te 47%"}, {"frequency_cm-1": 217, "symmetry": "Eg", "relative_intensity": null, "raman_active": true, "kinetic_energy": "Sc 99%"}, {"frequency_cm-1": 338, "symmetry": "A1g", "relative_intensity": null, "raman_active": true, "kinetic_energy": "Sc 100%"}, {"frequency_cm-1": 361, "symmetry": "B1g", "relative_intensity": null, "raman_active": true, "kinetic_energy": "O 100%"}, {"frequency_cm-1": 393, "symmetry": "Eu (⊥ c)", "relative_intensity": 100, "raman_active": false, "kinetic_energy": "O 77%, Sc 23%", "motion": "stretches Sc–O"}, {"frequency_cm-1": 451, "symmetry": "A2u (∥ c)", "relative_intensity": 41, "raman_active": false, "kinetic_energy": "O 84%", "motion": "stretches Sc–O"}, {"frequency_cm-1": 561, "symmetry": "Eg", "relative_intensity": null, "raman_active": true, "kinetic_energy": "O 99%", "motion": "stretches Sc–O"}]}, "ground_state": {"method": "r²SCAN", "program": "dft", "energy_above_hull_meV_per_atom": 47, "magnetic_order": "none"}, "notes_on_the_results": {"notes": ["The Born charges, as means over directions and each element's atoms, are 4.47 for Sc, −3.10 for O and −2.74 for Te. A line's dipole needn't follow from the mean Born charges, since their principal values run from −3.11 to −1.99 for Te.", "The remaining notes are on the crystal's structure and ground state.", "Learned potentials relaxed some other structures of this formula and put them higher, and DFT didn't calculate them, so one may still be lower.", "In r²SCAN, a gap as narrow as this crystal's is often half the real one, or less."]}, "run_times": {"this_property": ["r²SCAN DFPT Γ-point phonons, permittivity and Born charges with their ground state (5 atoms, 200 k-points, 11×11×11 k-mesh for the density and further k-points of its own for the field's response): 2.1 min on 4 vCPUs (Intel Xeon).", "r²SCAN DFPT Γ-point phonons with their ground state (5 atoms, 800 k-points): 15 s on 16 vCPUs (AMD EPYC).", "Together these used 12 vCPU-minutes."]}}